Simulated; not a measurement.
{"material": "amorphous SiO₂/largely crystalline HfO₂ with an oxide layer of 75% La and 25% P", "family": "dipole layers between amorphous silica and largely crystalline hafnia", "design": {"dopant": "La", "codopant": "P", "share": 25}, "added_cations_1e14_per_cm2": {"La": 5.44, "P": 1.81}, "method": "Learned potentials made this structure. NEP89 quenched the two films, and PET-MAD relaxed them, and then, with every mass set to 25 u, melted the middle of the stack at 5000 K, held it at 3200 K for 4.5 ps, cooled it to 1400 K in 9 ps and then to 100 K, and relaxed it. r²SCAN at 500 eV (PAW, Γ point, dipole correction) then relaxed it for up to 12 steps, towards 0.12 eV/Å. Atoms tagged 0 stayed where the potentials put them, and those tagged 2 moved as one body. The undoped stacks' and crystalline oxides' values were calculated beforehand in the DFT code, with the same PAW files. A threshold shift is the vacuum step of a blank, which is the same stack with a layer of HfO₂, less this stack's. In trials with P alone, no chain of bonds joined the silica to the hafnia in 3 of 16 cells. The shift of such a cell is that of two separate faces with the oxide between them, and not of a bonded gate stack.", "check_against_measurements": "This method missed its check: for six elements, differences between mean shifts were 0.32 V off, where 0.25 was allowed and predicting no change gives 0.44. That supports a large change's direction, and not its size. The other quantities are unchecked. No measured shift was compared for P.", "limits": "There is no silicon channel, gate metal or fixed charge, and the layer was put at the interface by hand. The potentials have no explicit long-range electrostatics. PET-MAD's energies favour large dipoles more than r²SCAN's do, so it probably exaggerates differences between layers. The slab's free faces can set its gap. The melt's height is fixed by an assumed volume for each oxide, which the added thickness mostly repeats.", "note": "This is one small glass. Its step scatters from glass to glass by 0.6 to 1.2 V, depending on the layer, so only the mean of many is a prediction. A state's shares are as the DFT code divides it among the atoms, and another division would give other shares.", "zero_of_the_shifts": "The blank only adds HfO₂ to HfO₂, which should shift nothing, yet its vacuum step lies 0.26 ± 0.05 V from that of the stack with no layer, for an unknown cause. So the zero of these shifts is unsure by about that much, and those from the blank were mostly more negative than the measured ones.", "threshold_shift_of_all_cells_V": {"mean": -0.515, "standard_error": 0.074, "cells": 128, "mean_from_the_stack_with_no_layer": -0.25}, "r2SCAN": {"vacuum_step_hafnia_less_silica_eV": -1.031, "slab_gap_eV": 3.854, "highest_filled_state_shares": {"Si": 0.0, "O": 0.93, "Hf": 0.01, "La": 0.06, "P": 0.0}, "lowest_empty_state_shares": {"Si": 0.0, "O": 0.4, "Hf": 0.6, "La": 0.0, "P": 0.0}, "threshold_shift_V": -0.569, "largest_force_left_eV_per_angstrom": 0.093, "dopants": {"La": {"effective_coordination_number": 4.9, "oxygen_bond_angstrom": 2.387, "share_of_its_oxygens_on_Si": 0.29, "share_of_its_oxygens_on_Hf": 0.38}, "P": {"effective_coordination_number": 3.96, "oxygen_bond_angstrom": 1.543, "share_of_its_oxygens_on_Si": 0.0, "share_of_its_oxygens_on_Hf": 0.38}}, "Si_O_Si_bridges": 45, "oxygens_on_one_Si": 6, "O_O_bonds": 0}, "structure_from_the_learned_potentials": {"cell_angstrom": [10.5, 10.5, 30.0], "elements": "Si Si Si Si O Si O O O O O O O O Si O Si O O O O Si Si O Si O Si Si O Si O Si O O Si O O Si Si O Si O O O Si O Si O O O O O O O O Si O O O Si O O O O O O Si O O O Si O O O O Hf Hf Hf O O Hf O Hf O Hf O O Hf O O Hf Hf O O Hf Hf O O Hf Hf O O O O Hf O O Hf O Hf O O Hf O O O O O O O Hf O O O O Hf Hf O O O O O Hf Hf O O O O O O O O Hf Hf La O O O La La La O O O O O O O La P O La P O O O", "tags": "1011010101001010100110011001000000101001000111001101111100101101010111101222222221111221111221211111112211122121212122121112112122111222121222221111111111111111111111", "positions_angstrom": [[5.098, 9.738, 12.008], [0.029, 0.477, 6.381], [3.15, 2.564, 11.91], [1.285, 1.15, 10.042], [0.359, 4.674, 5.742], [9.129, 2.502, 11.215], [9.82, 3.483, 7.764], [8.367, 1.122, 11.75], [0.684, 6.24, 7.952], [6.7, 9.475, 11.792], [0.181, 1.954, 5.73], [3.672, 9.9, 8.033], [10.15, 7.581, 10.246], [10.15, 7.222, 5.753], [4.265, 4.057, 9.595], [7.643, 7.976, 5.831], [10.276, 6.223, 9.316], [6.54, 6.491, 7.629], [8.519, 3.264, 5.461], [4.609, 10.205, 10.517], [1.324, 8.398, 12.186], [5.299, 6.483, 8.641], [2.772, 0.63, 7.432], [3.728, 2.477, 13.369], [8.144, 10.063, 11.391], [7.267, 3.893, 7.683], [9.726, 9.904, 8.902], [1.911, 4.968, 10.946], [4.418, 3.445, 8.132], [9.18, 8.419, 6.258], [9.658, 9.838, 5.582], [4.358, 3.107, 6.562], [4.987, 6.878, 5.55], [2.139, 1.494, 8.66], [9.952, 6.142, 14.321], [1.559, 10.446, 6.59], [8.73, 5.072, 14.68], [0.732, 6.16, 6.322], [6.57, 6.749, 6.041], [5.23, 7.994, 9.24], [3.713, 6.039, 6.213], [9.44, 8.628, 7.877], [3.912, 6.239, 7.817], [4.386, 3.065, 10.88], [4.089, 9.141, 9.394], [5.985, 5.985, 14.436], [8.556, 4.02, 8.638], [9.779, 0.637, 7.826], [4.888, 10.434, 13.413], [9.882, 6.655, 12.747], [2.232, 6.563, 5.82], [0.055, 2.105, 10.497], [5.355, 5.299, 9.771], [9.26, 9.164, 12.207], [8.262, 3.156, 9.967], [10.291, 7.945, 11.852], [7.074, 5.351, 5.39], [8.817, 5.601, 8.961], [9.064, 3.521, 12.425], [9.993, 3.36, 6.153], [0.429, 5.208, 10.4], [2.389, 1.261, 11.242], [3.708, 4.437, 5.865], [0.579, 10.168, 9.8], [3.584, 1.677, 6.473], [1.997, 3.729, 11.95], [7.146, 3.866, 6.059], [2.765, 4.628, 9.626], [2.787, 8.366, 9.994], [8.403, 9.92, 9.809], [2.706, 7.855, 11.527], [5.812, 2.971, 5.828], [10.008, 3.226, 19.875], [0.757, 6.592, 24.557], [7.761, 6.592, 24.55], [4.26, 10.473, 23.079], [6.01, 2.638, 24.18], [7.76, 10.475, 23.081], [6.01, 4.108, 22.787], [9.512, 6.637, 22.594], [9.509, 2.638, 24.186], [5.976, 10.364, 18.935], [4.167, 9.237, 18.654], [7.51, 2.461, 20.213], [0.842, 9.646, 19.083], [6.011, 6.636, 22.594], [9.51, 4.109, 22.796], [4.058, 4.184, 18.884], [5.831, 5.349, 18.836], [4.186, 5.458, 20.952], [7.921, 9.478, 18.896], [7.76, 5.223, 23.077], [7.756, 3.786, 24.607], [0.803, 5.575, 20.872], [0.76, 5.225, 23.082], [0.062, 3.439, 15.37], [4.243, 0.166, 21.017], [9.366, 0.455, 18.848], [0.775, 4.524, 19.007], [2.747, 1.491, 20.432], [4.839, 8.362, 17.076], [9.72, 8.474, 19.037], [2.506, 1.389, 22.597], [2.509, 9.361, 22.796], [9.337, 1.512, 20.504], [0.812, 0.509, 20.751], [2.538, 5.618, 18.808], [0.758, 10.476, 23.082], [6.012, 1.386, 22.597], [5.986, 6.536, 20.489], [2.506, 6.64, 22.599], [7.431, 3.386, 16.736], [4.26, 5.224, 23.078], [4.165, 3.358, 17.163], [4.262, 6.59, 24.552], [0.051, 3.935, 17.186], [9.509, 9.36, 22.791], [4.261, 3.783, 24.605], [2.327, 8.294, 18.749], [6.011, 9.358, 22.79], [6.0, 1.16, 20.497], [7.785, 0.06, 20.976], [7.77, 5.49, 20.961], [0.759, 1.343, 24.557], [9.641, 5.823, 18.869], [9.585, 7.015, 20.456], [2.51, 2.637, 24.182], [2.754, 0.299, 18.86], [7.758, 9.034, 24.607], [0.757, 9.035, 24.608], [0.872, 8.141, 20.777], [4.458, 7.913, 20.147], [2.513, 6.94, 20.402], [2.508, 7.888, 24.184], [4.26, 9.032, 24.606], [0.76, 3.786, 24.61], [0.612, 10.225, 14.6], [7.76, 1.343, 24.556], [7.501, 7.859, 20.061], [4.259, 1.341, 24.551], [2.51, 4.11, 22.793], [9.509, 1.389, 22.6], [6.01, 7.886, 24.18], [9.509, 7.887, 24.18], [7.966, 4.186, 18.858], [6.907, 0.971, 16.032], [6.912, 8.504, 14.709], [8.969, 2.109, 15.209], [8.787, 9.734, 15.201], [7.022, 4.608, 13.065], [4.36, 1.875, 15.392], [4.117, 8.33, 12.24], [6.612, 2.825, 14.456], [4.614, 2.568, 20.051], [7.902, 8.807, 17.101], [1.413, 1.887, 15.601], [2.608, 6.253, 11.656], [0.745, 10.326, 17.058], [7.367, 6.691, 16.092], [7.482, 2.329, 15.643], [9.602, 7.412, 15.247], [4.724, 8.423, 14.813], [1.425, 0.286, 15.743], [2.927, 10.406, 15.74], [0.722, 5.158, 14.576], [2.221, 3.154, 19.482]]}, "structure_after_r2SCAN": {"cell_angstrom": [10.5, 10.5, 30.0], "elements": "Si Si Si Si O Si O O O O O O O O Si O Si O O O O Si Si O Si O Si Si O Si O Si O O Si O O Si Si O Si O O O Si O Si O O O O O O O O Si O O O Si O O O O O O Si O O O Si O O O O Hf Hf Hf O O Hf O Hf O Hf O O Hf O O Hf Hf O O Hf Hf O O Hf Hf O O O O Hf O O Hf O Hf O O Hf O O O O O O O Hf O O O O Hf Hf O O O O O Hf Hf O O O O O O O O Hf Hf La O O O La La La O O O O O O O La P O La P O O O", "tags": "1011010101001010100110011001000000101001000111001101111100101101010111101222222221111221111221211111112211122121212122121112112122111222121222221111111111111111111111", "positions_angstrom": [[5.124, 9.694, 11.981], [0.029, 0.477, 6.381], [3.153, 2.532, 11.87], [1.288, 1.12, 10.032], [0.359, 4.674, 5.742], [9.154, 2.472, 11.204], [9.82, 3.483, 7.764], [8.376, 1.098, 11.732], [0.684, 6.24, 7.952], [6.717, 9.413, 11.734], [0.181, 1.954, 5.73], [3.672, 9.9, 8.033], [10.15, 7.568, 10.237], [10.15, 7.222, 5.753], [4.255, 4.061, 9.585], [7.643, 7.976, 5.831], [10.281, 6.211, 9.315], [6.54, 6.491, 7.629], [8.519, 3.264, 5.461], [4.61, 10.198, 10.511], [1.335, 8.39, 12.153], [5.299, 6.483, 8.641], [2.772, 0.63, 7.432], [3.766, 2.436, 13.307], [8.153, 10.039, 11.378], [7.267, 3.893, 7.683], [9.726, 9.904, 8.902], [1.904, 4.946, 10.936], [4.418, 3.445, 8.132], [9.18, 8.419, 6.258], [9.658, 9.838, 5.582], [4.358, 3.107, 6.562], [4.987, 6.878, 5.55], [2.139, 1.494, 8.66], [10.014, 6.079, 14.306], [1.559, 10.446, 6.59], [8.776, 5.036, 14.637], [0.732, 6.16, 6.322], [6.57, 6.749, 6.041], [5.241, 7.995, 9.233], [3.713, 6.039, 6.213], [9.44, 8.628, 7.877], [3.912, 6.239, 7.817], [4.369, 3.034, 10.831], [4.091, 9.135, 9.389], [6.008, 5.952, 14.398], [8.556, 4.02, 8.638], [9.779, 0.637, 7.826], [4.965, 10.363, 13.397], [9.914, 6.617, 12.727], [2.232, 6.563, 5.82], [0.05, 2.072, 10.448], [5.35, 5.298, 9.768], [9.264, 9.132, 12.191], [8.272, 3.167, 9.98], [10.305, 7.917, 11.844], [7.074, 5.351, 5.39], [8.817, 5.601, 8.961], [9.176, 3.474, 12.423], [9.993, 3.36, 6.153], [0.421, 5.182, 10.389], [2.379, 1.22, 11.237], [3.708, 4.437, 5.865], [0.591, 10.138, 9.779], [3.584, 1.677, 6.473], [1.996, 3.694, 11.921], [7.146, 3.866, 6.059], [2.758, 4.634, 9.61], [2.791, 8.342, 9.964], [8.403, 9.915, 9.795], [2.708, 7.832, 11.497], [5.812, 2.971, 5.828], [10.4, 2.993, 19.741], [1.141, 6.334, 24.42], [8.145, 6.334, 24.413], [4.644, 10.215, 22.942], [6.393, 2.379, 24.043], [8.144, 10.217, 22.944], [6.394, 3.85, 22.65], [9.896, 6.378, 22.457], [9.893, 2.379, 24.049], [6.349, 10.13, 18.848], [4.544, 9.032, 18.621], [7.898, 2.219, 20.043], [1.192, 9.421, 18.936], [6.395, 6.378, 22.457], [9.894, 3.85, 22.659], [4.418, 3.979, 18.755], [6.215, 5.158, 18.665], [4.575, 5.19, 20.812], [8.298, 9.259, 18.86], [8.144, 4.965, 22.94], [8.14, 3.527, 24.47], [1.191, 5.313, 20.734], [1.144, 4.967, 22.945], [0.215, 3.294, 15.23], [4.612, -0.08, 20.868], [9.73, 0.229, 18.741], [1.145, 4.29, 18.86], [3.119, 1.262, 20.284], [5.125, 8.15, 17.0], [10.082, 8.238, 18.898], [2.89, 1.13, 22.46], [2.893, 9.103, 22.659], [9.721, 1.295, 20.378], [1.195, 0.265, 20.61], [2.899, 5.406, 18.663], [1.142, 10.217, 22.946], [6.396, 1.127, 22.46], [6.366, 6.274, 20.361], [2.89, 6.381, 22.462], [7.559, 3.333, 16.595], [4.644, 4.966, 22.941], [4.428, 3.19, 17.028], [4.645, 6.332, 24.416], [0.254, 3.718, 17.064], [9.893, 9.101, 22.654], [4.644, 3.524, 24.468], [2.702, 8.089, 18.681], [6.394, 9.099, 22.653], [6.372, 0.956, 20.367], [8.16, -0.17, 20.854], [8.14, 5.218, 20.822], [1.143, 1.084, 24.42], [10.032, 5.603, 18.747], [9.954, 6.773, 20.331], [2.894, 2.379, 24.046], [3.132, 0.094, 18.7], [8.142, 8.776, 24.47], [1.14, 8.777, 24.471], [1.221, 7.884, 20.663], [4.838, 7.657, 20.059], [2.874, 6.7, 20.278], [2.892, 7.629, 24.047], [4.644, 8.774, 24.47], [1.144, 3.527, 24.473], [0.657, 10.118, 14.495], [8.144, 1.084, 24.419], [7.885, 7.608, 19.975], [4.643, 1.082, 24.415], [2.894, 3.852, 22.657], [9.893, 1.13, 22.463], [6.394, 7.628, 24.043], [9.893, 7.628, 24.043], [8.369, 3.955, 18.69], [7.01, 0.93, 15.894], [6.963, 8.42, 14.67], [9.088, 2.036, 15.09], [8.829, 9.642, 15.124], [7.117, 4.652, 12.992], [4.505, 1.702, 15.254], [4.135, 8.293, 12.189], [6.739, 2.782, 14.308], [4.983, 2.332, 19.893], [8.091, 8.664, 17.054], [1.565, 1.732, 15.472], [2.604, 6.231, 11.642], [1.021, 10.14, 16.946], [7.397, 6.603, 16.124], [7.595, 2.284, 15.497], [9.701, 7.341, 15.24], [4.779, 8.237, 14.744], [1.565, 0.129, 15.586], [3.051, 10.222, 15.477], [0.789, 5.088, 14.516], [2.598, 2.939, 19.358]]}, "run_times": ["melt and quench of 2 cells with the learned potential PET-MAD, 64 runs (166 atoms): 2,518 to 6,995 s each on 4 vCPUs (AMD EPYC, Intel Xeon).", "r²SCAN relaxation, 128 runs (166 atoms): 120 to 967 s each on 16 vCPUs (AMD EPYC, Intel Xeon).", "HSE06 single point, 4 runs (166 atoms): 465 to 1,938 s each on 16 vCPUs (AMD EPYC, Intel Xeon)."]}